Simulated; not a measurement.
{"formula": "BiAuO3", "space_group": "Cmcm", "property": "relaxed structure and formation energy", "method": {"name": "r²SCAN", "program": "dft", "known_error": "On oxides and halides in our tests, it missed measured formation enthalpies by 0.07 eV per atom and volumes by 1% on average. Its competing phases and elements may have used any of our builds. Put on one zero, their energies agreed within 0.13 meV per atom in nine of ten, but about one magnetic run in fifty ended in another state."}, "notes": ["A learned potential took the relaxation's first steps, and DFT finished it. No distortion of lower symmetry was looked for, except any that an order of spins or orbitals brings, so the crystal may be unstable against one.", "The values with spin–orbit coupling rest on a further run, with no atom moved. All the others leave it out. In our tests on four compounds of Pb, formation energies lay 0.12 eV per atom below measured enthalpies on average without the coupling, and 0.03 below with it.", "The hull is built from a list of measured and predicted phases of these elements, in the same method. Most of those were relaxed by a learned potential and then loosely by DFT, which in a few left the potential's cell as it was.", "In our tests the cohesive energies of 22 transition metals missed by 0.4 eV per atom on average, and a compound carries its elements' errors in proportion.", "Without spin–orbit coupling, which lowers free atoms of Tl, Pb, Bi and Po, the cohesive energy is too high.", "A label such as O1 counts that element's sites, in the structure's order.", "The formation energy is relative to rhombohedral Bi, fcc Au and O₂ molecules.", "Its two gaps alone don't show whether spin–orbit coupling has inverted the bands."], "caution": "Some of these results are doubtful; see the notes after them.", "structure": {"cell": {"a": 3.903, "b": 6.697, "c": 11.576}, "sites": [["Bi", "4a", 0, 0, 0], ["Au", "4c", 0, 0.3428, 0.25], ["O", "4c", 0, 0.9185, 0.25], ["O", "8f", 0, 0.3354, 0.0787]], "relaxed_in": "r²SCAN", "before_relaxation": {"source": "a calculated one from the Alexandria database", "space_group": "Cmcm", "cell": {"a": 3.962, "b": 6.771, "c": 11.658}, "sites": [["Bi", "4a", 0, 0, 0], ["Au", "4c", 0, 0.3434, 0.25], ["O", "4c", 0, 0.925, 0.25], ["O", "8f", 0, 0.3359, 0.0772]]}}, "values": {"formation_energy_eV_per_atom": -0.649, "energy_above_hull_meV_per_atom": 111, "cohesive_energy_eV_per_atom": 3.49, "band_gap_eV": 0.08, "gap_is_direct": false, "least_direct_gap_eV": 0.61, "density_g_per_cm3": 9.97, "volume_Å3_per_atom": 15.13, "magnetic_order": "none", "formation_energy_with_spin_orbit_eV_per_atom": -0.569, "band_gap_with_spin_orbit_eV": 0.12, "least_direct_gap_with_spin_orbit_eV": 0.61, "dimensions_of_bonding": 3, "is_polar": false, "nearest_neighbours_Å": {"Au–O": 1.98, "Bi–O": 2.42}, "neighbours": {"Bi": "8 O (6 at 2.42 and 2 at 2.94 Å)", "Au": "5 O (2 at 1.98, 2 at 2.02 and 1 at 2.84 Å)", "O1": "3 Au (2 at 2.02 and 1 at 2.84 Å, the nearest two 151° apart) and 2 Bi at 2.94 Å", "O2": "1 Au at 1.98 Å and 3 Bi at 2.42 Å"}, "shortest_distances_of_other_pairs_Å": {"Bi–Au": 3.65, "Bi–Bi": 3.88, "Au–Au": 3.88}, "lowest_mixture_of_other_formulas": [{"formula": "Bi4Au2O9", "space_group": "Pbca", "share_of_atoms": 0.6, "formation_energy_eV_per_atom": -0.959, "structure_is_from": "the Materials Project"}, {"formula": "BiAu3O6", "space_group": "C2/m", "share_of_atoms": 0.4, "formation_energy_eV_per_atom": -0.462, "structure_is_by_analogy": true}], "energy_above_that_mixture_meV_per_atom": 111}, "notes_on_the_results": {"notes": ["With a gap as narrow as this crystal's, r²SCAN can put the wrong valley lowest, as it does in Ge.", "Through its 8 O, Bi shares edges with 6 Bi and 6 Au, and corners with 2 Bi. Through its 5 O, Au shares edges with 6 Bi, and corners with 6 Au (Au–O–Au 105 to 151°).", "Another structure of this formula, one built by analogy with a form of LaAuO₃, in space group Pbcm, lies 105 meV per atom below the crystal. That structure has a formation energy of −0.755 eV per atom and 14.8 Å³ per atom, and is listed with 20 atoms in its primitive cell. On its own mesh of k-points, that structure's gap is 1.1 eV in r²SCAN.", "No lower state came from starting with parallel or opposed spins.", "The band gap is indirect, from a point near k = (0.6, 0, 0) to Γ. The least direct gap lies at the zone-boundary point k = (0, 1, 0). Here k is in the reciprocal axes of the conventional cell.", "In r²SCAN, a gap as narrow as this crystal's is often half the real one, or less."]}, "run_times": {"relaxation_and_ground_state": ["The learned potential PET-MAD, first guess at the structure, which DFT may not use (10 atoms): 13 s on 4 vCPUs (AMD EPYC).", "r²SCAN single point, 10 runs: from 8 s (20 atoms, 60 k-points, spin-polarised, light settings) to 25 s (10 atoms, 120 k-points, spin-polarised, light settings) on 4 vCPUs, summing to 2.3 min.", "r²SCAN single point, 2 runs (20 atoms, 90 k-points, spin-polarised, light settings): 10 to 24 s each on 16 vCPUs (Intel Xeon).", "r²SCAN relaxation (10 atoms, 300 k-points, 8 steps): 17 s on 16 vCPUs (Intel Xeon).", "r²SCAN single point with band energies (10 atoms, 300 k-points, bands at 290 k-points): 11 s on 16 vCPUs (Intel Xeon).", "r²SCAN single point with band energies, 2 runs (10 atoms, 300 k-points): 18 s (bands at 6 k-points) and 21 s (bands at 25 k-points) on 4 vCPUs (Intel Xeon).", "r²SCAN+SOC single point with band energies, 2 runs (10 atoms, 225 k-points): 12 s (bands at 12 k-points) and 17 s (with a search for the band edges over many further k-points) on 16 vCPUs (Intel Xeon).", "Together these used 37 vCPU-minutes."]}}